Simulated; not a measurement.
{"formula": "CuMn2Cl6", "space_group": "C2/m", "property": "relaxed structure and formation energy", "method": {"name": "r²SCAN+U+rVV10 (U = 1.7 eV on Mn)", "program": "dft", "known_error": "On oxides and halides with a U in our tests, it missed measured formation enthalpies by 0.03 eV per atom and volumes by 2% on average. Its competing phases and elements may have used any of our builds. Put on one zero, their energies agreed within 0.13 meV per atom in nine of ten, but about one magnetic run in fifty ended in another state."}, "notes": ["A learned potential took the relaxation's first steps, and DFT finished it. No distortion of lower symmetry was looked for, except any that an order of spins or orbitals brings, so the crystal may be unstable against one.", "The hull is built from a list of measured and predicted phases of these elements, in the same method. Most of those were relaxed by a learned potential and then loosely by DFT, which in a few left the potential's cell as it was.", "The energies of the metals with a U, and of O₂, F₂ and Cl₂, each have a shift that is fitted to measured formation enthalpies.", "A label such as Cl1 counts that element's sites, in the structure's order.", "The formation energy is relative to fcc Cu, Mn's fitted energy and Cl₂'s fitted energy.", "r²SCAN binds monovalent Cu in halides too weakly against divalent Cu and the metal, by 0.3 to 0.5 eV for each Cu atom in our tests against measurement. So it makes the real CuCl, CuBr and CuI unstable, and halides with less Cu too stable.", "Its gap is called direct or indirect in the zone of the magnetic cell, which is twice as large as the crystal's primitive cell and folds its bands.", "r²SCAN+U+rVV10 can choose the wrong magnetic order, or give one to a crystal that really has none."], "caution": "Some of these results are doubtful; see the notes after them.", "values": {"formation_energy_eV_per_atom": -1.289, "energy_above_hull_meV_per_atom": 44, "band_gap_eV": 0.34, "gap_is_direct": false, "least_direct_gap_eV": 0.38, "density_g_per_cm3": 3.21, "volume_Å3_per_atom": 22.17, "magnetic_order": "antiferromagnetic", "kind_of_order_is_decided_in_this_method": true, "net_moment_μB_per_formula_unit": 0.0, "dimensions_of_bonding": 3, "is_polar": false, "nearest_neighbours_Å": {"Cu–Cl": 2.25, "Mn–Cl": 2.46}, "neighbours": {"Cu": "6 Cl (2 at 2.25 and 4 at 2.55 Å, the nearest two 180° apart) [CuCl₆ octahedron, uneven bonds]", "Mn": "6 Cl (2 at 2.46, 2 at 2.51 and 2 at 2.60 Å) [MnCl₆ octahedron, angles 84 to 95°]", "Cl1": "1 Cu at 2.25 Å and 2 Mn at 2.60 Å", "Cl2": "2 Mn at 2.46 and 2.51 Å and 1 Cu at 2.55 Å"}, "shortest_distances_of_other_pairs_Å": {"Mn–Mn": 3.57, "Cu–Mn": 3.6}, "lowest_mixture_of_other_formulas": [{"formula": "MnCl2", "space_group": "R-3m", "share_of_atoms": 0.667, "formation_energy_eV_per_atom": -1.635, "structure_is_from": "the Materials Project"}, {"formula": "CuCl2", "space_group": "C2/m", "share_of_atoms": 0.333, "formation_energy_eV_per_atom": -0.73, "structure_is_from": "the Materials Project"}], "energy_above_that_mixture_meV_per_atom": 44}, "structure": {"cell": {"a": 6.348, "b": 10.896, "c": 6.101, "beta": 109.02}, "sites": [["Cu", "2a", 0, 0, 0], ["Mn", "4h", 0, 0.1752, 0.5], ["Cl", "4i", 0.2153, 0, 0.771], ["Cl", "8j", 0.2427, 0.1653, 0.2588]], "relaxed_in": "r²SCAN+U+rVV10 (U = 1.7 eV on Mn)", "before_relaxation": {"source": "a calculated one from the Alexandria database", "space_group": "C2/c", "cell": {"a": 13.533, "b": 13.37, "c": 6.521, "beta": 115.73}, "sites": [["Cu", "4e", 0, 0.1971, 0.25], ["Mn", "8f", 0.2128, 0.4103, 0.3387], ["Cl", "8f", 0.1062, 0.1135, 0.5801], ["Cl", "8f", 0.1205, 0.2715, 0.1378], ["Cl", "8f", 0.1584, 0.4377, 0.6339]]}}, "notes_on_the_results": {"notes": ["The crystal's relaxation moved far from the starting structure.", "The crystal's relaxation began in space group C2/c with 18 atoms in the primitive cell, and ended within 0.03 Å of the higher symmetry of space group C2/m.", "Through its 6 Cl, Cu shares edges with 4 Mn, and corners with 4 Mn. Through its 6 Cl, Mn shares edges with 2 Cu and 3 Mn, and corners with 2 Cu.", "Another structure of this formula, one from Alexandria in space group P-1, lies 3 meV per atom below the crystal, which counts as a tie, and has nearly the same volume.", "Occupations of the d shells' natural orbitals, out of 1 for each spin, with U = 1.7 eV on Mn: Mn, majority 1.00 × 3, 0.98 × 2 and minority 0.11, 0.09, 0.03 × 2, 0.02.", "The electrons with a U may settle in several states, and this is the lowest that a search found in this cell.", "The crystal has moments on Cu, which has no U, and in our tests on such compounds the gap in r²SCAN+U+rVV10 was typically a third of HSE06's."]}, "run_times": {"relaxation_and_ground_state": ["The learned potential PET-OMat, first guess at the structure, which DFT may not use (18 atoms): 6 s on 4 vCPUs (AMD EPYC).", "r²SCAN+U+rVV10 single point, 38 runs (spin-polarised): from 11 s (36 atoms, 24 k-points, light settings) to 59 s (36 atoms, 36 k-points, light settings) on 16 vCPUs, summing to 18 min.", "r²SCAN+U+rVV10 search for the lowest filling of the orbitals, 2 runs (spin-polarised, light settings): 76 s (36 atoms, 4 k-points) and 7.5 min (18 atoms, 12 k-points) on 4 vCPUs (Intel Xeon).", "r²SCAN+U+rVV10 single point (18 atoms, 18 k-points, spin-polarised): 54 s on 16 vCPUs (Intel Xeon).", "r²SCAN+U+rVV10 relaxation (18 atoms, 81 k-points, spin-polarised, 26 steps): 24 min on 16 vCPUs (Intel Xeon).", "r²SCAN+U+rVV10 relaxation, 8 runs (spin-polarised): from 16 s (18 atoms, 48 k-points, 6 steps) to 66 s (36 atoms, 48 k-points, 2 steps) on 16 vCPUs, summing to 5.1 min.", "r²SCAN+U+rVV10 single point with band energies, 2 runs (18 atoms, 108 k-points, spin-polarised): 24 s (bands at 114 k-points) and 32 s (bands at 25 k-points) on 16 vCPUs.", "Together these used 14 vCPU-hours."]}}